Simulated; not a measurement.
{"material": "amorphous Al₆₂P₂₅Na₁₃ oxide", "nominal_atomic_percent": {"Al": 23.66, "Na": 4.96, "O": 61.83, "P": 9.54}, "how_its_cells_were_made": "The learned potential PET-MAD-S 1.6 cooled 6 melts of about 100 atoms (starting temperature 3600 to 4200 K) at 79 to 92 K/ps, with its pressure corrected to DFT's, to 45% of their starting temperature, and then to 300 K in a few ps. VASP, in r²SCAN+rVV10 without spin, then relaxed each glass's atoms and volume at 0 K. Springs kept the hot anions from pairing. So fast a quench leaves more disorder than a real glass has, and the composition may really crystallise or unmix.", "cell": "Number 3 of 6. One cell's values scatter about the glass's.", "atoms_in_the_cell": {"Al": 24, "Na": 5, "O": 61, "P": 9}, "structure": {"method": "A learned potential's quench, last relaxed in r²SCAN+rVV10 by our DFT code.", "cubic_cell_side_angstrom": 10.692, "positions_angstrom": {"Al": [[1.7, 4.45, 10.62], [3.76, 2.36, 4.64], [8.27, 0.68, 8.44], [0.17, 10.6, 1.81], [9.31, 6.44, 2.51], [1.38, 7.85, 2.08], [0.34, 0.32, 6.83], [4.48, 7.06, 3.01], [5.37, 9.64, 1.75], [1.71, 10.43, 4.13], [3.79, 3.85, 8.48], [8.9, 2.24, 2.67], [8.94, 2.8, 6.12], [5.77, 3.39, 6.36], [2.53, 5.1, 3.02], [4.08, 9.76, 4.62], [8.44, 8.08, 4.98], [4.65, 4.62, 0.84], [1.4, 2.78, 2.7], [8.11, 9.25, 0.24], [8.53, 9.56, 2.76], [9.26, 0.55, 4.79], [3.2, 0.78, 8.23], [2.13, 6.42, 8.62]], "Na": [[3.32, 1.43, 0.4], [0.09, 9.28, 9.81], [7.03, 7.98, 8.19], [2.52, 6.95, 5.66], [9.5, 5.79, 9.88]], "O": [[2.91, 5.16, 7.77], [2.63, 6.94, 2.94], [8.3, 9.81, 4.6], [9.58, 9.34, 1.23], [5.9, 5.63, 0.15], [2.04, 8.65, 0.58], [1.7, 4.2, 1.67], [0.12, 6.72, 1.79], [10.49, 3.29, 3.36], [3.45, 4.48, 10.28], [4.52, 8.94, 3.1], [9.43, 7.45, 8.35], [1.1, 5.28, 4.28], [5.1, 2.97, 1.17], [1.76, 0.95, 7.36], [7.13, 10.36, 7.34], [9.9, 7.76, 5.87], [9.33, 1.14, 6.76], [0.94, 9.37, 2.86], [0.29, 0.29, 5.07], [8.57, 2.17, 4.52], [5.62, 10.02, 5.4], [0.37, 0.6, 0.17], [10.22, 3.96, 5.78], [4.24, 5.3, 2.4], [7.23, 2.13, 2.14], [7.07, 1.93, 8.92], [4.53, 9.05, 0.3], [2.53, 9.13, 5.06], [7.13, 7.18, 5.56], [1.07, 5.84, 9.86], [9.29, 5.34, 3.91], [7.72, 3.53, 7.12], [2.66, 3.37, 3.75], [4.08, 3.05, 6.19], [5.66, 3.85, 8.2], [6.13, 4.89, 5.51], [8.04, 5.83, 1.44], [4.67, 0.16, 7.49], [5.28, 2.49, 3.66], [2.88, 10.23, 9.55], [3.29, 0.69, 4.36], [6.27, 1.65, 6.15], [3.21, 7.73, 9.28], [6.01, 7.27, 2.0], [7.87, 4.3, 9.53], [5.36, 6.7, 7.2], [3.57, 2.23, 9.03], [8.42, 10.03, 9.5], [5.1, 0.7, 1.9], [9.44, 0.51, 2.87], [0.86, 2.96, 10.17], [1.1, 7.3, 7.43], [4.76, 6.81, 4.75], [1.38, 1.08, 2.53], [8.64, 7.85, 3.26], [9.65, 2.47, 1.01], [7.38, 7.64, 10.6], [7.13, 9.73, 1.66], [10.6, 9.48, 7.54], [9.62, 1.75, 9.2]], "P": [[5.91, 0.23, 6.61], [3.19, 8.9, 10.25], [5.71, 2.08, 2.26], [10.4, 7.94, 7.32], [7.14, 3.42, 8.61], [10.48, 4.52, 4.38], [6.82, 6.58, 0.89], [10.43, 1.96, 10.46], [5.82, 6.38, 5.82]]}}, "density": {"method": "The volume that VASP's r²SCAN+rVV10 gave after the learned potential's quench.", "known_error": "It was 4% from the measured density (root mean square) in 45 oxide glasses and dense films.", "g_per_cm3": 2.74}, "thermal_conductivity": {"method": "Calculated by the harmonic theory of Allen and Feldman, in r²SCAN+rVV10 without spin, by our plane-wave PAW DFT code. That relaxed the cell's atoms again at its volume, to 0.003 eV/Å, and found its force constants by perturbation theory, at 500 eV and Γ. They were interpolated to 4×4×4 wavevectors, with the long-ranged forces of the Born charges. A mode's diffusivity sums its couplings to the others by the heat flux, and we gave that sum's delta function a Gaussian's standard deviation of 1.5 meV, which is four spacings of the lower half of the modes. The modes have Bose–Einstein statistics, and the structure is frozen at every temperature. Anharmonicity, the long free paths of sound waves, any electrons' heat and a film's interfaces are left out.", "known_error": "It usually reads low, and it failed its check on films. For about 55 bulk oxide glasses at room temperature, it gave a median 0.8 of the measured value, and 0.65 to 1.1 for eight in ten. About a quarter of those were measured as diffusivities, which we multiplied by our own heat capacities. For 19 oxide and nitride films the median was 0.8 too, but that range was 0.5 to 1.6, and it predicted the changes between one laboratory's films no better than assuming none. In–Zn and In–Ga–Zn oxides read 0.45 to 0.75, and no oxide of Hf or Zr could be checked. Other temperatures are nearly unchecked, and the cold values can be much lower still, as Si₃N₄'s was at 100 K.", "cautions": ["Some of these results are doubtful; see the notes after them."], "at_300_k_w_per_m_k": 0.996, "along_x_y_and_z_at_300_k_w_per_m_k": [1.06, 1.01, 0.916], "by_temperature_w_per_m_k": {"100 K": 0.475, "150 K": 0.674, "200 K": 0.817, "250 K": 0.92, "300 K": 0.996, "400 K": 1.1, "500 K": 1.16, "600 K": 1.19}, "notes_on_the_results": {"cautions": ["In this cell, some interpolated modes away from Γ are imaginary, and are left out."]}}, "dielectric_response": {"method": "Perturbation theory in r²SCAN+rVV10 by our DFT code, on a shifted 2×2×2 mesh, with the ions' part from the harmonic modes at Γ. One soft mode can dominate that part in a cell.", "known_error": "These weren't themselves checked against measurements. In 356 oxide cells both constants were a median 2% above those of a method in VASP, whose static constant erred by about 25% against measured oxides. That one was 1.6 to 1.8 times too high for five of nine films with much La or Zr, and only 0.4 to 0.6 of the four highest measured constants, those of Nb₂O₅, SrTa₂O₆, LaLuO₃ and a bismuth borate.", "electronic_dielectric_constant": 2.45, "static_dielectric_constant": 6.81, "mean_born_charges_e": {"Al": 2.71, "Na": 1.12, "O": -1.67, "P": 3.46}}, "run_times": ["r²SCAN+rVV10 relaxation, perturbation theory with a field and Allen–Feldman sums in our DFT code (99 atoms): 387 s on 16 vCPUs (AMD EPYC)."]}